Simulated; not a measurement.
{"formula": "Ba2Pd6PtGe", "space_group": "C2/m", "property": "plasma frequency and Fermi velocity", "method": {"name": "r²SCAN", "program": "The DFT code and BoltzTraP2 26.3.1", "known_error": "In our tests on 28 metals, its plasma frequencies missed the measured ones by 13% in the median and were mostly too high, most of all in the magnets Fe and FeSn, at 1.7 and 2.6 times the measured."}, "notes": ["BoltzTraP2 interpolated the bands from 5514 irreducible k-points. The sums over the Fermi surface are at 300 K, without spin–orbit coupling. The plasma frequency is Drude's, unscreened. All electrons are taken to have one mean free path λ, which isn't calculated. Correlations that make electrons heavier are left out."], "values": {"plasma_frequency_eV": 2.5, "rms_fermi_velocity_1e5_m_per_s": 4.26, "resistivity_times_mean_free_path_1e-16_ohm_m2": 35.9, "lowest_plasma_frequency_eV": 2.07, "highest_plasma_frequency_eV": 2.74, "resistivity_times_mean_free_path_along_best_axis_1e-16_ohm_m2": 29.4, "resistivity_times_mean_free_path_along_worst_axis_1e-16_ohm_m2": 50.4}, "structure": {"cell": {"a": 12.128, "b": 5.505, "c": 8.631, "beta": 130.93}, "sites": [["Ba", "4i", 0.2676, 0, 0.8131], ["Pd", "4i", 0.2522, 0, 0.3975], ["Pd", "8j", 0.0149, 0.2488, 0.2795], ["Pt", "2a", 0, 0, 0], ["Ge", "2d", 0, 0.5, 0.5]], "relaxed_in": "r²SCAN", "starting_structure": "a calculated one from the Alexandria database"}, "ground_state": {"method": "r²SCAN", "program": "dft", "energy_above_hull_meV_per_atom": 48, "magnetic_order": "none"}, "notes_on_the_results": {"notes": ["The plasma frequency is 2.74 eV at 14° from c, 2.63 along b and 2.07 at 14° from the normal to the bc plane, with a root mean square of 2.50. On their own k-mesh, these sums have 0.29 states per eV and atom at the Fermi level.", "The resistivity times λ is 29.4 × 10⁻¹⁶ Ω m² at 18° from c, 33.5 along b and 50.4 at 18° from the normal to the bc plane, with a harmonic mean of 35.9."]}, "run_times": {"this_property": ["r²SCAN single point with band energies, 15 runs (10 atoms, 240 k-points): from 13 s (bands at 106 k-points) to 38 s (bands at 981 k-points) on 16 vCPUs (AMD EPYC), summing to 7.7 min.", "BoltzTraP2, band interpolation and Boltzmann transport, 4 runs (10 atoms, 5 bands): from 3 s (106 irreducible k-points) to 20 s (1,963 irreducible k-points) on 4 vCPUs (AMD EPYC), summing to 30 s.", "BoltzTraP2, band interpolation and Boltzmann transport (10 atoms, 5 bands, 5,514 irreducible k-points): 1.7 min on 32 vCPUs (AMD EPYC).", "Together these used 3.0 vCPU-hours."]}}